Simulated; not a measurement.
{"formula": "Ho2Be2GeO7", "space_group": "P-42_1m", "property": "refractive index and optical absorption", "method": {"name": "r²SCAN by independent particles, moved to HSE06's gap, without excitons, local fields, phonons or spin–orbit coupling", "program": "our DFT code", "known_error": "We have no test with 4f electrons held in the core, and in our tests on 54 other crystals with direct gaps over 1.2 eV, it missed the refractive index measured below the gap by 3% on average."}, "notes": ["The 4f electrons of Ho are held in the core, so every transition from or to them is missing, and the real crystal can absorb light below these onsets.", "The onsets share the error of HSE06's gap. In our tests on 19 crystals other than halides to which it gave over 6 eV, HSE06 missed the measured gap, mostly an edge of absorption, by 0.65 eV on average, and was usually too narrow.", "The remaining notes are on the crystal's structure and ground state.", "Ho is calculated as trivalent, with its 4f electrons held in the core, so their moment and levels are left out. Its PAW file is pslibrary's, regenerated with an added f projector that was set by agreement with VASP.", "The gap in r²SCAN is usually too narrow, but the 4f levels that are left out, above all Pr's and Tb's, can really lie inside a wide gap, and make the real one narrower still."], "structure": {"cell": {"a": 7.355, "c": 4.763}, "sites": [["Ho", "4e", 0.158, 0.658, 0.4942], ["Be", "4e", 0.3645, 0.8645, 0.0489], ["Ge", "2a", 0, 0, 0], ["O", "2c", 0, 0.5, 0.8124], ["O", "4e", 0.3577, 0.8577, 0.7177], ["O", "8f", 0.0817, 0.1709, 0.7816]], "relaxed_in": "r²SCAN", "starting_structure": "a calculated one from the Materials Project"}, "values": {"refractive_index_at_long_wavelengths": 1.83, "electronic_permittivity": 3.34, "refractive_index_at_589_nm": 1.85, "refractive_index_at_589_nm_by_polarisation": {"across c": 1.86, "along c": 1.83}, "birefringence_at_long_wavelengths": 0.03, "birefringence_at_589_nm": 0.032, "abbe_number": 59, "onset_of_direct_absorption_at_1_per_μm_eV": 6.35, "onset_above_band_gap_eV": 0.01, "onset_of_direct_absorption_at_10_per_μm_eV": 7.16, "direct_absorption_at_589_nm_per_μm": 0, "efficiency_of_an_ideal_solar_cell_0.5_μm_thick_by_direct_absorption_percent": 0.0}, "ground_state": {"method": "r²SCAN", "program": "our DFT code", "energy_above_hull_meV_per_atom": 0, "magnetic_order_without_4f_moments": "none"}, "notes_on_the_results": {"notes": ["Every transition is moved up by 1.05 eV, which makes the least direct gap 6.33 eV, as in HSE06. That is also its band gap.", "The transition across r²SCAN's least direct gap, at Γ, is allowed: its Kane energy 2|p|²/m is 5.31 eV, as a mean over polarisations (8.0 across c and 0.00 along c). That is summed over the 2 transitions within about 0.03 eV of the lowest.", "Some polarisation reaches 1 per μm at 6.34 eV, and at 6.56 eV all of them do, a spread of 0.22 eV. By axis, it is first reached at 6.34 eV across c and 6.56 eV along c.", "Up to 13 eV, the mean ε₂, smoothed by 0.1 eV, has peaks of 2.9 at 8.2 eV and 5.7 at 10.0 eV."]}, "run_times": {"this_property": ["Our DFT code, HSE06 single point with band energies (24 atoms, 36 k-points, bands at 5 k-points): 73 s on 16 vCPUs (AMD EPYC).", "Our DFT code, r²SCAN single point with independent-particle optics (24 atoms, 72 k-points, 36-point k-mesh for the optics, 163 bands, k·p interpolation between the k-points): 1.8 min on 4 vCPUs (Intel Xeon).", "Our DFT code, r²SCAN single point with independent-particle optics (24 atoms, 72 k-points, 1 k-point for the optics, 61 empty bands): 45 s on 4 vCPUs (Intel Xeon).", "Together these used 29 vCPU-minutes."]}}